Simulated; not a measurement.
{"formula": "LaFe2AsN", "space_group": "Cmcm", "property": "vacancy", "of": {"defect": "As vacancy", "charge": 0}, "method": {"name": "r²SCAN supercell, relaxed in a fixed cell", "program": "dft", "known_error": "In 25 pure metals the vacancy's energy was 0.3 eV from the measured one on average and up to 1.1 eV off; no alloy or metallic compound was checked, and of magnetic compounds only two oxides, whose O vacancies were 0.3 and 0.9 eV too high."}, "notes": ["It is in an antiferromagnetic supercell of 80 atoms that repeats every 10.5 Å.", "In the compound the chemical potential of As is at most its element's, and wherever it is lower, the vacancy costs less by as much.", "The remaining notes are on the crystal's structure and ground state.", "r²SCAN can give a metal moments that are too large, or that the real one lacks, and can choose the wrong order."], "structure": {"cell": {"a": 3.733, "b": 11.124, "c": 7.448}, "sites": [["La", "4c", 0, 0.4615, 0.25], ["Fe", "8f", 0, 0.1702, 0.0452], ["As", "4c", 0, 0.7333, 0.25], ["N", "4a", 0, 0, 0]], "relaxed_in": "r²SCAN", "starting_structure": "a calculated one from the Materials Project"}, "values": {"formation_energy_with_its_atom_put_in_its_element_eV": 3.11, "the_same_with_no_atom_moved_eV": 3.34, "element_as": "black As (space group Cmce, not its usual form)", "change_of_net_moment_muB": 0.0}, "ground_state": {"method": "r²SCAN", "program": "dft", "energy_above_hull_meV_per_atom": 3, "magnetic_order": "antiferromagnetic"}, "notes_on_the_results": {"notes": ["Relaxing moves the nearest atoms: 6 Fe by between 0.14 Å inwards and 0.05 Å outwards.", "A learned potential (PET-OMat) gave DFT its first guess, and found no other low minimum by pushing the atoms around this vacancy."]}, "run_times": {"this_property": ["The learned potential PET-OMat, relaxations of a supercell with a vacancy (79 atoms, 1 defect position): 47 s on 16 vCPUs (Intel Xeon).", "r²SCAN relaxation in a fixed cell, 2 runs (16 k-points, spin-polarised): 2.7 min (80 atoms, 5 steps) and 3.0 min (79 atoms, 6 steps) on 16 vCPUs (AMD EPYC).", "r²SCAN single point, 3 runs (spin-polarised): from 37 s (20 atoms, 512 k-points) to 10 min (79 atoms, 128 k-points) on 16 vCPUs (AMD EPYC), summing to 13 min.", "r²SCAN single point (20 atoms, 64 k-points, spin-polarised): 28 s on 4 vCPUs (AMD EPYC).", "Together these used 5.2 vCPU-hours.", "Its runs, timed or not, include those on the perfect crystal, but not any shared ones behind its element's energy."]}}